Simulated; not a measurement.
{"formula": "Sr2Cu2Sn3", "space_group": "Cmcm", "property": "Bader charges", "method": {"name": "r²SCAN, with Bader's analysis of the density", "program": "our DFT code", "known_error": "In our tests on over 100 crystals, our DFT code's and VASP's mean charges of an element differed by 0.01 e in the median, and by about 0.3 e at most, in perchlorates, where our DFT code's match a calculation with all the electrons."}, "notes": ["Sites are numbered by element in the order of the structure's list, and are given only where an element's atoms differ by 0.05 e or more.", "A Bader charge is not an oxidation state: in a salt it's usually smaller, and in an alloy it also counts how the atoms share the space.", "Our own script averages the atoms' charges, and gives any maximum of the density on a bond between two like atoms of a non-metal or metalloid to those atoms.", "Electrons between the atoms, as in an electride, count as an atom's unless the density has a maximum there.", "The values leave out spin–orbit coupling."], "values": {"mean_charges_e": {"Sr": 1.35, "Cu": -0.27, "Sn": -0.72}, "charges_of_unlike_sites_e": {"Sn1": -0.54, "Sn2": -0.81}, "mean_basin_volumes_Å3": {"Sr": 19.7, "Cu": 18.9, "Sn": 33.4}}, "structure": {"cell": {"a": 4.769, "b": 20.233, "c": 7.354}, "sites": [["Sr", "4c", 0, 0.0528, 0.25], ["Sr", "4c", 0, 0.8354, 0.25], ["Cu", "8f", 0, 0.3112, 0.5774], ["Sn", "4c", 0, 0.2238, 0.25], ["Sn", "8f", 0, 0.4326, 0.06]], "relaxed_in": "r²SCAN", "starting_structure": "a calculated one from the Alexandria database"}, "ground_state": {"method": "r²SCAN", "program": "our DFT code", "energy_above_hull_meV_per_atom": 85, "magnetic_order": "none"}, "run_times": {"this_property": ["Our DFT code, r²SCAN single point with Bader charges (14 atoms, 288 k-points): 26 s on 16 vCPUs (Intel Xeon)."]}}